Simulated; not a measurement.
{"formula": "Na2Te", "space_group": "Fm-3m", "property": "a structure, formation energy and energy above competing phases from up to four learned potentials", "method": {"name": "a look by learned potentials, starting from the crystal as relaxed in r²SCAN+rVV10", "program": "UPET 0.3.1; MACE 0.3.16; ASE 3.30", "run_in": "the learned potential PET-MAD", "as_run": ["Learned potentials relaxed the crystal again, with its symmetry kept, so the structure and all values here come from their relaxations and not from DFT's. They give no moments and no gap. This is PET-MAD's structure."], "in_general": "Up to four learned potentials, and not DFT, relax the crystal, its elements and its likeliest competing phases: PET-MAD 1.6 and PET-OMATPES, which learned r²SCAN, and PET-OMat and MACE-MPA-0, which learned PBE. The first that suits it gives the values. None has dispersion or tells magnetic orders apart. For nine in ten dense, nonmagnetic crystals, volume was within 1% of r²SCAN's, and energy above competing phases within 25 meV per atom. ASE relaxes each structure, and our own scripts compare their energies. A gas is taken as a solid, with a fixed correction to r²SCAN's gas in the potentials that learned that functional."}, "notes": ["potential | learned from | space group | volume (Å³ per atom) | formation energy (eV per atom) | height above the lowest mixture (meV per atom) | height above the formula's lowest other listed structure (meV per atom)", "Fixed settings of the potentials' relaxations of a crystal and its competing phases, unless a run says otherwise: BFGS moves the atoms and the cell together, in steps of up to 0.15 Å, until the forces are under 0.003 eV/Å or ten energies in a row lie within 0.04 meV per atom. It stops after 300 steps, or fewer in a cell of over 20 atoms, and has then settled only if its energy moved by under 2 meV per atom in the last fifth of those steps."], "values": {"volume_in_a_learned_potential_at_its_own_relaxed_structure_in_Å³_per_atom": 31.97, "formation_energy_in_a_learned_potential_at_its_own_relaxed_structures_in_eV_per_atom": -1.142, "energy_above_competing_phases_in_a_learned_potential_at_its_own_relaxed_structures_in_meV_per_atom": -206}, "structure": {"cell": {"a": 7.239}, "sites": [["Na", "8c", 0.25, 0.25, 0.25], ["Te", "4a", 0, 0, 0]], "relaxed_in": "r²SCAN+rVV10", "starting_structure": "a measured one from the Crystallography Open Database"}, "notes_on_the_results": {"notes": ["Learned potentials relaxed the crystal again, with its symmetry kept, so the structure and all values here come from their relaxations and not from DFT's. They give no moments and no gap. This is PET-MAD's structure.", "Relaxed Na₂Te: space group Fm-3m, 3 atoms in the primitive cell, 31.97 Å³ per atom, 3.01 g/cm³", "{\"group\": \"Fm-3m\", \"cell\": {\"a\": 7.266}, \"sites\": [[\"Na\", \"8c\", 0.25, 0.25, 0.25], [\"Te\", \"4a\", 0, 0, 0]]}", "Neighbours: Na has 4 Te at 3.15 Å [NaTe₄ tetrahedron]. Te has 8 Na at 3.15 Å [TeNa₈ cube]. The shortest Na–Na distance is 3.63 Å.", "PET-MAD | r²SCAN | Fm-3m | 31.97 | −1.142 | −206 | −19", "PET-OMATPES | r²SCAN | Fm-3m | 31.97 | −1.142 | −211 | −27", "PET-OMat | PBE | Fm-3m | 32.89 | −0.946 | −180 | −26", "MACE-MPA-0 | PBE | Fm-3m | 32.40 | −0.953 | −180 | −29", "Each potential's energies are on its own scale. It relaxed the elements too, and the listed phases that were likeliest to compete: one compound of another formula and one other structure of this formula. In PET-MAD the energy above these competing phases is −206 meV per atom, which is the height above the mixture.", "In each potential, the lowest mixture is 89% Na₅Te₃ (structure by analogy, space group I4/mcm) and 11% elemental Na (space group Im-3m), by atoms. In each potential, the formula's lowest other listed structure is Na₂Te (structure by analogy, space group Pnma).", "Relaxing the crystal took 2 steps in PET-MAD, 0 steps in PET-OMATPES (from PET-MAD's result), 3 steps in PET-OMat and 2 steps in MACE-MPA-0."]}, "run_times": {"this_calculation": ["The learned potentials MACE-MPA-0, PET-MAD, PET-OMat and PET-OMATPES, relaxation in each, 7 runs: from 14 s (3 atoms) to 32 s (12 atoms) on 4 vCPUs, summing to 2.7 min."]}}